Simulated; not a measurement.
{"formula": "K3MnCrO8", "space_group": "R3m", "property": "surface energy and band edges", "of": {"face": "(0 1 -1 2)", "terminations": ["KO2, with Cr at 0.92 Å beneath it as cut", "2 O, with Mn at 0.91 Å beneath it as cut"]}, "method": {"name": "r²SCAN on a slab", "program": "dft"}, "notes": ["The cut isn't flat, but goes round some atoms.", "The cut breaks 31.2 K–O (2.68 to 3.33 Å) bonds per nm², for the two new faces together.", "The slab's two sides differ, so its energy and stress are their means, and any pair of numbers is in the order of the terminations.", "The slab is bare and stoichiometric. A learned potential (PET-OMat) chose its cut."], "caution": "Some of these results are doubtful; see the notes after them.", "structure": {"cell": {"a": 5.755, "c": 21.16}, "sites": [["K", "3a", 0, 0, 0], ["K", "3a", 0, 0, 0.1935], ["K", "3a", 0, 0, 0.4054], ["Mn", "3a", 0, 0, 0.6066], ["Cr", "3a", 0, 0, 0.7921], ["O", "3a", 0, 0, 0.5316], ["O", "3a", 0, 0, 0.8696], ["O", "9b", 0.1547, 0.8453, 0.7653], ["O", "9b", 0.1821, 0.8179, 0.2984]], "relaxed_in": "r²SCAN", "starting_structure": "a calculated one from the Materials Project", "slab": {"atoms": 65, "thickness_A": 22.5, "surface_cell": {"a": 5.75, "b": 7.8, "gamma": 90.0}}}, "values": {"mean_surface_energy_J_per_m2": null, "ionisation_energy_eV": null, "electron_affinity_eV": null}, "ground_state": {"method": "r²SCAN", "program": "dft", "energy_above_hull_meV_per_atom": 8, "magnetic_order": "none"}, "notes_on_the_results": {"notes": ["As cut, the slab has an electric field inside, from a polar cut or from charge that passes between its sides, and it wasn't relaxed. Another termination of this face needn't have one. Such a field tilts a slab's levels, and makes its energy depend on its thickness. So its figures are unreliable, and none is given as a value.", "The remaining notes are on the crystal's structure and ground state.", "At its size, the gap in r²SCAN is typically 20 to 40% too narrow, by our tests, and can be under half the real one."], "on_the_method": {"known_error": "None applies, since it gives no value."}}, "run_times": {"this_property": ["The learned potential PET-OMat, first guess at the structure, which DFT may not use (13 atoms): 10 s on 4 vCPUs (AMD EPYC).", "The learned potential PET-OMat, screening and relaxations of candidate slabs, 6 runs (at most 128 atoms): from 2.4 min (1 face) to 5.9 min (12 faces) on 16 vCPUs (Intel Xeon), summing to 23 min.", "r²SCAN single point, 9 runs: from 11 s (13 atoms, 4×4×4 k-mesh) to 48 s (39 atoms, 16 k-points, cell with vacuum) on 4 vCPUs (Intel Xeon), summing to 4.1 min.", "r²SCAN single point, 23 runs: from 15 s (52 atoms, 6 k-points, cell with vacuum) to 10 min (130 atoms, 35 k-points, cell with vacuum) on 16 vCPUs, summing to 45 min.", "r²SCAN relaxation in a fixed cell, 2 runs (cell with vacuum): 47 s (52 atoms, 6 k-points, 7 steps) and 52 s (78 atoms, 9 k-points, 6 steps) on 16 vCPUs (Intel Xeon).", "r²SCAN single point with band energies (78 atoms, 12 k-points, bands at 17 k-points, cell with vacuum): 98 s on 16 vCPUs (Intel Xeon).", "r²SCAN single point with band energies, 2 runs (13 atoms, bands at 1 k-point): 9 s (49 k-points) and 13 s (108 k-points) on 4 vCPUs (Intel Xeon).", "HSE06 single point with band energies (13 atoms, 108 k-points, bands at 2 k-points): 49 s on 16 vCPUs (Intel Xeon).", "HSE06 single point (52 atoms, 6 k-points, cell with vacuum): 97 s on 16 vCPUs (Intel Xeon).", "Together these used 20 vCPU-hours.", "These runs were for 10 cuts of its faces together."]}}